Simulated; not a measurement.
{"formula": "C19H12CoN4O4", "space_group": "Cc", "property": "refractive index and optical absorption", "method": {"name": "r²SCAN+rVV10 by independent particles, moved to HSE06's gap, without excitons, local fields, phonons or spin–orbit coupling", "program": "dft", "known_error": "We have no test on magnets, and in our tests on 54 other crystals with direct gaps over 1.2 eV, it missed the refractive index measured below the gap by 3% on average."}, "notes": ["In a magnet one shift for all transitions is crude, and those within an ion's own shell, which colour many such crystals, are missing. Local fields would lower the index and the absorption most for light polarised perpendicular to its layers. In our tests on four layered semiconductors, that index less the one within the layers was 0.2 to 0.6 too high, so a large birefringence may be half the real one, and a small one many times too small or of the wrong sign.", "The onsets share the error of HSE06's gap. In our tests on 44 magnetic insulators of 3d metals, HSE06 missed the measured gap, mostly an edge of absorption, by 0.7 eV on average, and was usually too wide.", "Coordinates of k are in the reciprocal axes of the conventional cell.", "The remaining notes are on the crystal's structure and ground state.", "Without a U, the gap in r²SCAN+rVV10 of a compound with moments on an open d shell can be several times too narrow.", "r²SCAN+rVV10 can choose the wrong magnetic order, or give one to a crystal that really has none."], "caution": "The crystal's structure or ground state is in some doubt; see the notes after the results.", "values": {"refractive_index_at_long_wavelengths": 1.87, "electronic_permittivity": 3.52, "refractive_index_at_589_nm": 1.96, "refractive_index_at_589_nm_by_polarisation": {"at 44° from a": 1.86, "at 15° from c": 1.92, "along b": 2.11}, "birefringence_at_long_wavelengths": 0.208, "birefringence_at_589_nm": 0.246, "abbe_number": null, "onset_of_direct_absorption_at_1_per_μm_eV": 2.77, "onset_above_band_gap_eV": 0.05, "onset_of_direct_absorption_at_10_per_μm_eV": 3.29, "direct_absorption_at_589_nm_per_μm": 0, "efficiency_of_an_ideal_solar_cell_0.5_μm_thick_by_direct_absorption_percent": 7.4}, "structure": {"cell": {"a": 9.929, "b": 23.45, "c": 7.774, "beta": 118.75}, "sites": [["Co", "4a", 0.0019, 0.1116, -0.008], ["C", "4a", 0.0083, 0.4353, 0.5863], ["C", "4a", 0.0154, 0.2925, 0.0529], ["C", "4a", 0.0218, 0.2336, 0.0794], ["C", "4a", 0.0814, 0.4489, 0.1506], ["C", "4a", 0.0827, 0.2072, 0.273], ["C", "4a", 0.1326, 0.1218, 0.4396], ["C", "4a", 0.1306, 0.2382, 0.4455], ["C", "4a", 0.1478, 0.4547, 0.6056], ["C", "4a", 0.185, 0.487, 0.1396], ["C", "4a", 0.1817, 0.1493, 0.6182], ["C", "4a", 0.182, 0.2085, 0.62], ["C", "4a", 0.2488, 0.4156, 0.5735], ["C", "4a", 0.2546, 0.0459, 0.0764], ["C", "4a", 0.3314, 0.4674, 0.1633], ["C", "4a", 0.4063, 0.0268, 0.0993], ["C", "4a", 0.3988, 0.2237, 0.2075], ["C", "4a", 0.4098, 0.2818, 0.2444], ["C", "4a", 0.4442, 0.0313, 0.6314], ["C", "4a", 0.453, 0.1859, 0.3645], ["O", "4a", 0.1671, 0.0093, 0.0869], ["O", "4a", 0.2209, 0.0988, 0.0455], ["O", "4a", 0.2153, 0.3644, 0.5283], ["O", "4a", 0.3825, 0.4167, 0.2115], ["N", "4a", 0.0866, 0.1499, 0.2717], ["N", "4a", 0.377, 0.4375, 0.5817], ["N", "4a", 0.4136, 0.4935, 0.6308], ["N", "4a", 0.4705, 0.3029, 0.4266], ["H", "4a", 0.0591, 0.3202, 0.1797], ["H", "4a", 0.1136, 0.4045, 0.1801], ["H", "4a", 0.1292, 0.0756, 0.4308], ["H", "4a", 0.1303, 0.2843, 0.4468], ["H", "4a", 0.2161, 0.1247, 0.7509], ["H", "4a", 0.2196, 0.2322, 0.7552], ["H", "4a", 0.3479, 0.2078, 0.0586], ["H", "4a", 0.3649, 0.0601, 0.6444], ["H", "4a", 0.3696, 0.3132, 0.1276], ["H", "4a", 0.4442, 0.1403, 0.3383], ["H", "4a", 0.4808, 0.1096, 0.0574], ["H", "4a", 0.5166, 0.4963, 0.1378]], "relaxed_in": "r²SCAN+rVV10", "starting_structure": "a measured one from the Crystallography Open Database"}, "ground_state": {"method": "r²SCAN+rVV10", "program": "dft", "energy_above_hull_meV_per_atom": 221, "magnetic_order": "ferromagnetic", "kind_of_order_is_decided_in_this_method": false}, "notes_on_the_results": {"notes": ["Every transition is moved up by 1.13 eV, which makes the least direct gap 2.74 eV, as in HSE06. That is also its band gap, to within 0.02 eV.", "The transition across r²SCAN+rVV10's least direct gap, at the zone-boundary point k = (0, 1, 0), is weak: its Kane energy 2|p|²/m is 0.09 eV, as a mean over polarisations. The first transition at that point whose mean Kane energy is 1 eV or more lies 1.56 eV higher.", "Some polarisation reaches 1 per μm at 2.74 eV, and at 3.12 eV all of them do, a spread of 0.39 eV. The first polarisation lies along b and the last at 55° from c, 90° apart.", "Up to 10 eV, the mean ε₂, smoothed by 0.1 eV, has 6 peaks, of which the lowest in energy and the most prominent are 1.1 at 3.3 eV, 3.6 at 4.8 eV, 3.8 at 5.5 eV and 1.6 at 8.3 eV.", "The mean index rises by 0.0969 from 656 to 486 nm, for an Abbe number of 9.9, which doesn't count, since the crystal absorbs at or near those wavelengths.", "Sunlight (AM1.5G) offers 3.8 mA/cm² above the band gap of 2.72 eV, of which a film 500 nm thick on a mirror, with no reflection at its front, absorbs 3.3. With only the radiative loss of a perfect absorber with that gap, a film's efficiency would be 7.4%.", "The remaining notes are on the crystal's structure and ground state.", "The magnetic order is undecided, since the lowest states are too close to rank with confidence."]}, "run_times": {"this_property": ["HSE06 single point with band energies (80 atoms, 12 k-points, bands at 5 k-points, spin-polarised): 4.2 min on 32 vCPUs (Intel Xeon).", "r²SCAN+rVV10 single point with independent-particle optics (80 atoms, 48 k-points, 24-point k-mesh for the optics, 354 bands, k·p interpolation between the k-points, spin-polarised): 3.8 min on 16 vCPUs (AMD EPYC).", "r²SCAN+rVV10 single point with independent-particle optics (80 atoms, 48 k-points, 1 k-point for the optics, 113 empty bands, spin-polarised): 6.0 min on 16 vCPUs (AMD EPYC).", "Together these used 4.9 vCPU-hours."]}}